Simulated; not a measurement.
{"formula": "Zr6MnFe", "space_group": "Amm2", "property": "relaxed structure and formation energy", "method": {"name": "r²SCAN", "program": "dft", "known_error": "On magnetic metals in our tests, it missed measured formation enthalpies by 0.08 eV per atom and volumes by 2% on average. Its competing phases and elements may have used any of our builds. Put on one zero, their energies agreed within 0.13 meV per atom in nine of ten, but about one magnetic run in fifty ended in another state."}, "notes": ["A learned potential took the relaxation's first steps, and DFT finished it. No distortion of lower symmetry was looked for, except any that an order of spins or orbitals brings, so the crystal may be unstable against one.", "The hull is built from a list of measured and predicted phases of these elements, in the same method. Most of those were relaxed by a learned potential and then loosely by DFT, which in a few left the potential's cell as it was.", "In our tests the cohesive energies of 22 transition metals missed by 0.4 eV per atom on average, and a compound carries its elements' errors in proportion.", "The states at the Fermi level are averaged over about 0.1 eV.", "A label such as Zr1 counts that element's sites, in the structure's order.", "The formation energy is relative to ω-Zr (lower in r²SCAN than its usual form), antiferromagnetic δ-Mn (lower in r²SCAN than its usual form) and ferromagnetic bcc Fe.", "Our list of phases has no other structure of this formula, so none was compared.", "r²SCAN puts the magnetic metals Cr, Fe and Co too low in energy beside many of their compounds, so one that has been made can seem unstable, most of all where that element is among its competing phases. In our tests, the formation energies of CoSb, Co₂P, Zr₂Co, HfCo₂, FeGe, FeSi and Cr₃Si lay about 0.1 to 0.2 eV per atom above measured ones, but those of Pt's alloys with Cr or Fe (CrPt₃, FePt, FePt₃ and Fe₃Pt) lay about as far below.", "r²SCAN can give a metal moments that are too large, or that the real one lacks, and can choose the wrong order."], "caution": "Some of these results are doubtful; see the notes after them.", "values": {"formation_energy_eV_per_atom": 0.02, "energy_above_hull_meV_per_atom": 89, "cohesive_energy_eV_per_atom": 5.23, "band_gap_eV": 0.0, "states_at_fermi_level_per_eV_per_atom": 0.93, "unenhanced_sommerfeld_coefficient_mJ_per_K2_per_mol_of_atoms": 2.19, "density_g_per_cm3": 6.61, "volume_Å3_per_atom": 20.68, "magnetic_order": "ferromagnetic", "kind_of_order_is_decided_in_this_method": false, "net_moment_μB_per_formula_unit": 3.38, "dimensions_of_bonding": 3, "is_polar": true, "nearest_neighbours_Å": {"Zr–Fe": 2.62, "Zr–Mn": 2.77}, "neighbours": {"Zr1": "3 Mn (2 at 2.83 and 1 at 3.25 Å, the nearest two 71° apart) and 10 Zr (4 at 3.24, 2 at 3.27 and 4 at 3.38 Å)", "Zr2": "3 Fe (2 at 2.73 and 1 at 3.37 Å, the nearest two 74° apart) and 10 Zr (4 at 3.19, 2 at 3.27 and 4 at 3.32 Å)", "Zr3": "2 Mn at 2.77 Å, 1 Fe at 3.03 Å and 9 Zr at 3.15 to 3.27 Å [distorted anticuboctahedron]", "Zr4": "2 Fe at 2.62 Å (77° apart), 1 Mn at 3.11 Å and 10 Zr at 3.15 to 3.49 Å", "Mn": "9 Zr at 2.77 to 3.25 Å and 2 Mn at 3.27 Å", "Fe": "9 Zr at 2.62 to 3.37 Å and 2 Fe at 3.27 Å"}, "lowest_mixture_of_other_formulas": [{"formula": "Zr", "share_of_atoms": 0.625}, {"formula": "ZrFe2", "space_group": "Fd-3m", "share_of_atoms": 0.188, "formation_energy_eV_per_atom": -0.199, "structure_is_from": "the Materials Project"}, {"formula": "ZrMn2", "space_group": "P6_3/mmc", "share_of_atoms": 0.188, "formation_energy_eV_per_atom": -0.171, "structure_is_from": "the Materials Project"}], "energy_above_that_mixture_meV_per_atom": 89}, "structure": {"cell": {"a": 9.088, "b": 3.274, "c": 11.122}, "sites": [["Zr", "2a", 0, 0, 0], ["Zr", "2b", 0.5, 0, 0.1209], ["Zr", "4c", 0.2088, 0, 0.6853], ["Zr", "4c", 0.3079, 0, 0.4139], ["Mn", "2a", 0, 0, 0.2923], ["Fe", "2b", 0.5, 0, 0.8175]], "relaxed_in": "r²SCAN", "before_relaxation": {"source": "a calculated one from the Open Quantum Materials Database", "space_group": "Amm2", "cell": {"a": 8.885, "b": 3.299, "c": 10.934}, "sites": [["Zr", "2a", 0, 0, 0], ["Zr", "2b", 0.5, 0, 0.1536], ["Zr", "4c", 0.1908, 0, 0.7121], ["Zr", "4c", 0.3101, 0, 0.437], ["Mn", "2a", 0, 0, 0.3106], ["Fe", "2b", 0.5, 0, 0.8427]]}}, "notes_on_the_results": {"notes": ["The magnetic order is undecided, since the lowest states are too close to rank with confidence."]}, "run_times": {"relaxation_and_ground_state": ["The learned potential PET-OMat, first guess at the structure, which DFT may not use (8 atoms): 10 s on 4 vCPUs (AMD EPYC).", "r²SCAN single point, 6 runs (8 atoms, spin-polarised): from 21 s (80 k-points) to 44 s (288 k-points, light settings) on 4 vCPUs (AMD EPYC), summing to 3.6 min.", "r²SCAN single point, 17 runs (spin-polarised): from 21 s (16 atoms, 144 k-points, light settings) to 87 s (32 atoms, 72 k-points, light settings) on 16 vCPUs, summing to 13 min.", "r²SCAN relaxation, 2 runs (spin-polarised): 52 s (8 atoms, 288 k-points, 10 steps) and 58 s (16 atoms, 120 k-points, 5 steps) on 16 vCPUs (AMD EPYC).", "r²SCAN single point (8 atoms, 288 k-points, spin-polarised, light settings): 72 s on 4 vCPUs (AMD EPYC).", "r²SCAN single point with band energies (8 atoms, 640 k-points, bands at 238 k-points, spin-polarised): 44 s on 16 vCPUs (AMD EPYC).", "Together these used 4.5 vCPU-hours."]}}